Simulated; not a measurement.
{"material": "amorphous Al₈₂Hf₁₈ oxide", "nominal_atomic_percent": {"Al": 31.66, "Hf": 6.95, "O": 61.39}, "how_its_cells_were_made": "The learned potential PET-MAD-S 1.6 cooled 6 melts of about 101 atoms (starting temperature 3000 to 3300 K) at 66 to 73 K/ps, with its pressure corrected to DFT's, to 45% of their starting temperature, and then to 300 K in a few ps. VASP, in r²SCAN+rVV10 without spin, then relaxed each glass's atoms and volume at 0 K. Springs kept the hot anions from pairing. So fast a quench leaves more disorder than a real glass has, and the composition may really crystallise or unmix.", "cell": "Number 4 of 6. One cell's values scatter about the glass's.", "atoms_in_the_cell": {"Al": 32, "Hf": 7, "O": 62}, "structure": {"method": "A learned potential's quench, last relaxed in r²SCAN+rVV10 by our DFT code.", "cubic_cell_side_angstrom": 10.433, "positions_angstrom": {"Al": [[1.01, 6.38, 10.03], [7.69, 9.77, 4.11], [8.77, 5.37, 8.54], [1.35, 4.12, 4.18], [4.75, 8.27, 2.73], [3.88, 4.52, 9.43], [8.51, 10.34, 8.91], [0.76, 3.56, 9.23], [9.66, 3.47, 6.4], [1.42, 9.23, 9.91], [1.39, 9.74, 2.64], [0.99, 7.12, 7.24], [5.68, 8.59, 5.25], [7.93, 7.17, 3.11], [9.03, 2.29, 0.39], [7.14, 3.34, 2.59], [9.38, 9.9, 1.63], [8.67, 8.79, 6.79], [2.46, 8.63, 5.04], [4.07, 6.74, 7.06], [5.96, 5.65, 4.84], [4.17, 3.53, 4.71], [4.08, 7.25, 10.2], [7.51, 8.01, 0.01], [6.93, 2.64, 8.3], [2.45, 4.29, 7.15], [4.36, 10.01, 0.24], [9.27, 6.01, 5.26], [3.91, 1.73, 9.08], [5.59, 9.05, 8.4], [4.55, 0.73, 6.68], [0.82, 6.78, 2.79]], "Hf": [[2.18, 2.33, 1.51], [9.77, 1.73, 3.75], [6.97, 5.17, 0.3], [6.86, 2.06, 5.29], [0.99, 0.83, 7.11], [3.96, 5.11, 2.14], [4.56, 0.88, 3.28]], "O": [[5.02, 9.47, 6.7], [5.43, 6.92, 5.97], [7.41, 9.1, 8.15], [8.24, 3.1, 3.93], [6.15, 1.97, 2.96], [9.7, 6.82, 3.64], [7.9, 6.63, 9.38], [0.58, 6.96, 1.12], [8.09, 3.6, 1.11], [0.66, 9.67, 1.03], [2.54, 7.41, 6.33], [5.12, 3.04, 9.15], [1.17, 0.2, 8.96], [1.74, 9.99, 5.81], [2.73, 6.03, 9.87], [8.95, 1.19, 1.72], [8.37, 0.72, 4.84], [2.57, 3.75, 5.48], [0.88, 2.87, 3.01], [3.17, 3.87, 0.73], [7.58, 4.15, 9.04], [4.48, 7.64, 8.46], [4.47, 1.7, 5.17], [1.2, 5.43, 7.4], [10.36, 4.58, 5.05], [8.22, 8.97, 2.66], [4.95, 0.17, 9.1], [7.65, 5.89, 4.43], [2.49, 3.45, 8.79], [10.33, 10.29, 3.3], [3.13, 1.34, 7.5], [9.89, 7.51, 6.41], [9.54, 10.19, 7.44], [10.27, 5.07, 9.54], [0.17, 2.81, 7.8], [4.9, 9.83, 1.91], [8.05, 2.74, 6.75], [8.12, 1.57, 9.4], [5.79, 8.5, 10.28], [3.65, 2.96, 3.04], [6.04, 10.29, 4.4], [3.4, 1.19, 0.29], [6.15, 7.67, 3.57], [4.06, 7.08, 1.68], [1.91, 5.39, 3.08], [3.08, 8.82, 10.39], [6.06, 1.52, 7.15], [5.99, 4.61, 2.11], [0.13, 2.03, 5.54], [5.09, 5.61, 10.27], [0.4, 2.61, 0.25], [4.03, 8.84, 4.28], [4.35, 5.31, 4.09], [8.9, 5.16, 6.85], [3.97, 5.07, 7.57], [0.86, 7.8, 8.91], [2.56, 0.6, 2.7], [1.68, 8.22, 3.47], [8.64, 9.4, 0.01], [5.86, 3.88, 5.27], [7.6, 8.61, 5.44], [7.59, 6.8, 1.38]]}}, "density": {"method": "The volume that VASP's r²SCAN+rVV10 gave after the learned potential's quench.", "known_error": "It was 4% from the measured density (root mean square) in 45 oxide glasses and dense films.", "g_per_cm3": 4.54}, "thermal_conductivity": {"method": "Calculated by the harmonic theory of Allen and Feldman, in r²SCAN+rVV10 without spin, by our plane-wave PAW DFT code. That relaxed the cell's atoms again at its volume, to 0.003 eV/Å, and found its force constants by perturbation theory, at 500 eV and Γ. They were interpolated to 4×4×4 wavevectors, with the long-ranged forces of the Born charges. A mode's diffusivity sums its couplings to the others by the heat flux, and we gave that sum's delta function a Gaussian's standard deviation of 1.4 meV, which is four spacings of the lower half of the modes. The modes have Bose–Einstein statistics, and the structure is frozen at every temperature. Anharmonicity, the long free paths of sound waves, any electrons' heat and a film's interfaces are left out.", "known_error": "It usually reads low, and it failed its check on films. For about 55 bulk oxide glasses at room temperature, it gave a median 0.8 of the measured value, and 0.65 to 1.1 for eight in ten. About a quarter of those were measured as diffusivities, which we multiplied by our own heat capacities. For 19 oxide and nitride films the median was 0.8 too, but that range was 0.5 to 1.6, and it predicted the changes between one laboratory's films no better than assuming none. In–Zn and In–Ga–Zn oxides read 0.45 to 0.75, and no oxide of Hf or Zr could be checked. Other temperatures are nearly unchecked, and the cold values can be much lower still, as Si₃N₄'s was at 100 K.", "at_300_k_w_per_m_k": 1.17, "along_x_y_and_z_at_300_k_w_per_m_k": [1.1, 1.18, 1.25], "by_temperature_w_per_m_k": {"100 K": 0.45, "150 K": 0.711, "200 K": 0.913, "250 K": 1.06, "300 K": 1.17, "400 K": 1.32, "500 K": 1.4, "600 K": 1.45}}, "dielectric_response": {"method": "Perturbation theory in r²SCAN+rVV10 by our DFT code, on a shifted 2×2×2 mesh, with the ions' part from the harmonic modes at Γ. One soft mode can dominate that part in a cell.", "known_error": "These weren't themselves checked against measurements. In 356 oxide cells both constants were a median 2% above those of a method in VASP, whose static constant erred by about 25% against measured oxides. That one was 1.6 to 1.8 times too high for five of nine films with much La or Zr, and only 0.4 to 0.6 of the four highest measured constants, those of Nb₂O₅, SrTa₂O₆, LaLuO₃ and a bismuth borate.", "electronic_dielectric_constant": 3.09, "static_dielectric_constant": 10.6, "mean_born_charges_e": {"Al": 2.83, "Hf": 4.54, "O": -1.97}}, "run_times": ["r²SCAN+rVV10 relaxation, perturbation theory with a field and Allen–Feldman sums in our DFT code (101 atoms): 388 s on 16 vCPUs (AMD EPYC)."]}